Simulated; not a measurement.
{"formula": "SnO", "space_group": "P4/nmm", "property": "a dopant's or impurity's charge states, levels and formation energy", "of": {"defect": "Cd on Sn's site"}, "series": ["Guests on Sn's site in SnO (P4/nmm)", "Cd on Sn's site in different crystals"], "results": {"r²SCAN+rVV10": {"method": {"name": "r²SCAN+rVV10 supercell at one k-point, searched from several starting structures in PBEsol, corrected for its size, and set against HSE06's band edges, with the energies of the states that are stable or nearly so from a larger supercell of 100 atoms at four k-points", "program": "VASP 6.6.1 for the supercells and the alignment of the band edges, and our DFT code for the host's permittivities, gap in HSE06 and competing phases, with our own scripts for the search, the relaxations and the size correction", "known_error": "As it's run here, against 16 measured levels of s and p elements on a site (12 in Si or Ge), this method was 0.09 eV off on average, or 7% of the gap (34% at worst), where guessing mid-gap is 31% off. That passed our mark. It gave no value for 2 more. For impurities of all sorts it missed our pass mark in Ge, since it lacked over a fifth of the levels and it often mistook the change from one guest to another: 29 levels were 24% of the gap off on average, and mostly too high. The tests of the method as it's run here weren't blind: the calculation, and our rules for which values count, were refined after results on those cases had been seen, though nothing was fitted to them. Formation energies were checked only for 8 interstitial 3d metals in Si, and were 0.43 eV (16%) from measured ones on average, and mostly too low.", "formation_energies": "They are VASP's, all lowered by 0.02 eV, which is our DFT code's difference from it on single points at a charge of 0, each with its own elements. That is because VASP's PAW files here are lighter."}, "values": {"host_band_gap_in_HSE06_eV": 0.27, "stable_charges": null, "transition_levels": null, "formation_energy_with_fermi_level_at_valence_band_top_eV": {"0": null, "-1": 0.99, "-2": 1.72}, "formation_energy_with_fermi_level_in_mid_gap_eV": null, "growth_for_these_energies": {"favours_the_defect": "most", "chemical_potentials_from_elements_at_0_K_eV": {"Cd": 0.0, "Sn": 0.0}, "in_equilibrium_with": ["the phases into which the crystal would decompose, in its place", "elemental Cd", "elemental Sn"]}}, "bader_charges": {"method": "Bader's partition of r²SCAN+rVV10's density in our DFT code, on VASP's structures and spins, in units of e. They are usually much smaller than formal charges.", "by_the_cell's_charge": {"0": {"guest": 0.96, "atom_that_it_replaces": 1.33, "nearest_neighbours": [{"element": "O", "count": 4, "mean_charge": -1.31, "in_the_perfect_crystal": -1.33}]}}}, "second_code": {"method": "Our DFT code repeated the stable states in r²SCAN+rVV10 as single points on VASP's structures and spins, with its own PAW files and its own energies of the elements. It then searched each for a lower electronic state, with the spin free and the atoms held. The structures, the band edges, any change in a larger supercell and any hydrogen-like estimate are taken from the first calculation, so those aren't checked.", "search_by_charge": {"0": "It found no state more than 0.05 eV lower."}}}, "HSE06": {"method": {"name": "HSE06 supercell at one k-point, with the atoms relaxed from where r²SCAN+rVV10 left them after a search in PBEsol, and corrected for its size, with r²SCAN+rVV10's changes of energy in a larger supercell of 100 atoms at four k-points", "program": "Our DFT code, after the semilocal runs in VASP 6.6.1, with our own scripts for the search, the relaxations and the size correction", "known_error": "As it's run here, against 18 measured levels of s and p elements on a site (13 in Si or Ge), this method was 0.08 eV off on average, or 9% of the gap (36% at worst), and mostly too high, where guessing mid-gap is 32% off. That passed our mark. For impurities of all sorts it missed our pass mark in Ge, since it lacked over a fifth of the levels and it often mistook the change from one guest to another: 30 levels were 24% of the gap off on average, and mostly too high. The tests of the method as it's run here weren't blind: the calculation, and our rules for which values count, were refined after results on those cases had been seen, though nothing was fitted to them."}, "values": {"host_band_gap_eV": 0.33, "stable_charges": [0], "transition_levels": []}}, "DD-RSH-CAM": {"method": {"name": "DD-RSH-CAM supercell at one k-point, with the atoms relaxed from where r²SCAN+rVV10 left them after a search in PBEsol, and corrected for its size, with r²SCAN+rVV10's changes of energy in a larger supercell of 100 atoms at four k-points", "program": "Our DFT code, after the semilocal runs in VASP 6.6.1, with our own scripts for the search, the relaxations and the size correction", "known_error": "As it's run here, against 16 measured levels of s and p elements on a site (13 in Si or Ge), this method was 0.10 eV off on average, or 10% of the gap (42% at worst), and mostly too high, where guessing mid-gap is 31% off. That passed our mark. It gave no value for 2 more. For impurities of all sorts it missed our pass mark in Ge, since it lacked over a fifth of the levels and it often mistook the change from one guest to another: 30 levels were 23% of the gap off on average, and mostly too high. The tests of the method as it's run here weren't blind: the calculation, and our rules for which values count, were refined after results on those cases had been seen, though nothing was fitted to them."}, "values": {"host_band_gap_eV": 0.56, "stable_charges": [0], "transition_levels": []}}}, "agreement": "The functionals HSE06 and DD-RSH-CAM agree that this defect stays neutral, with no donor or acceptor level. The defect has no settled list of charges in r²SCAN+rVV10. Levels that aren't settled in r²SCAN+rVV10 are left out of this comparison, and may differ more. These results aren't independent: the hybrids start from r²SCAN+rVV10's structures and spins, or from each other's, and try no other charge, and r²SCAN+rVV10 takes HSE06's band edges.", "formation_energy_from_the_elements_in_mid_gap": {"about": "The guest comes from its element at 0 K, and any atom that it replaces returns to its own, so no compound limits their chemical potentials. The Fermi level is in the middle of HSE06's gap, and each method has its own lowest charge there. The elements have r²SCAN's structures and magnetic orders in each method, but for weak moments and moves worth under 0.05 eV, and any change that r²SCAN found in a larger supercell is added in each. Unless it's noted otherwise, the r²SCAN and rev-vdW-DF2 values are VASP's, shifted by our DFT code's difference from it on single points in r²SCAN. The HSE06 value comes from the same code and supercells as its levels, with no dispersion forces. The rev-vdW-DF2 value comes from single points in VASP on r²SCAN's structures and spins, at each charge within 0.5 eV of the lowest in r²SCAN. HSE06's and rev-vdW-DF2's formation energies haven't been checked against measurements.", "r²SCAN+rVV10": {"no_value": "It isn't settled in this method."}, "HSE06": {"program": "our DFT code", "charge": 0, "energy_eV": 0.54, "by_charge_with_fermi_level_at_valence_band_top_eV": {"0": 0.54}}, "rev-vdW-DF2": {"no_value": "It isn't settled in this method."}}, "explaining_quantities": {"about": "These are for the first supercell, and the charges that came out stable, except those whose energy is only an estimate. Each functional relaxes from the last one's structure, and stops once it's predicted to gain under 8 meV more (16 in r²SCAN, after its first step), so distances may be a few hundredths of an Å off its own minimum, or still the last one's. One k-point can split bonds that should be equal, by as much as 6% for a soft centre in a narrow gap, and so a splitting of that size doesn't show a real distortion. A guest's move off its site may be false too. Orbitals are Kohn–Sham ones at the supercell's one k-point, which misses the band edges, and count from that functional's own valence-band top with no correction for the cell's charge, so they aren't transition levels. The nearest atoms needn't all be bonded.", "host_band_edges_on_r²SCAN+rVV10's_structure_with_the_mean_potentials_aligned": {"r²SCAN+rVV10": {"valence_band_top_eV": 0.0, "conduction_band_bottom_eV": 0.03}, "HSE06": {"valence_band_top_eV": -0.16, "conduction_band_bottom_eV": 0.11}}, "host_static_permittivity_in_r²SCAN_principal_values": [12.6, 22.2, 22.2], "r²SCAN+rVV10": {"moments_and_shares": "within VASP's atomic spheres", "nearest_atoms_of_the_replaced_atom_Å": {"O": [2.22, 2.22, 2.22, 2.22]}, "by_charge": {"0": {"is_settled": false, "no_atom_moved_in_this_functional": true, "nearest_atoms_Å": {"O": [2.32, 2.33, 2.33, 2.34]}, "guest_off_its_site_Å": 0.1, "largest_move_of_a_host_atom_Å": 0.1, "the_cell's_moment_μB": 0, "highest_filled_orbital": {"eV": -0.39, "percent_on_the_guest": 3}, "lowest_empty_orbital": {"eV": 0.43, "percent_on_the_guest": 18}}}}, "HSE06": {"moments_and_shares": "Hirshfeld's and Voronoi's, in our DFT code", "nearest_atoms_of_the_replaced_atom_Å": {"O": [2.21, 2.21, 2.21, 2.21]}, "by_charge": {"0": {"nearest_atoms_Å": {"O": [2.31, 2.31, 2.32, 2.32]}, "guest_off_its_site_Å": 0.09, "largest_move_of_a_host_atom_Å": 0.1, "the_cell's_moment_μB": 0, "highest_filled_orbital": {"eV": -0.43, "percent_on_the_guest": 4}, "lowest_empty_orbital": {"eV": 0.8, "percent_on_the_guest": 24}}}}, "DD-RSH-CAM": {"moments_and_shares": "Hirshfeld's and Voronoi's, in our DFT code", "nearest_atoms_of_the_replaced_atom_Å": {"O": [2.2, 2.2, 2.2, 2.2]}, "by_charge": {"0": {"nearest_atoms_Å": {"O": [2.31, 2.31, 2.32, 2.32]}, "guest_off_its_site_Å": 0.08, "largest_move_of_a_host_atom_Å": 0.1, "the_cell's_moment_μB": 0, "highest_filled_orbital": {"eV": -0.41, "percent_on_the_guest": 4}, "lowest_empty_orbital": {"eV": 1.04, "percent_on_the_guest": 24}}}}}, "structure": {"host": {"relaxed_in": "r²SCAN+rVV10", "relaxed_by": "our DFT code", "origin_choice": 2, "cell": {"a": 3.795, "c": 4.767}, "sites": [["Sn", "2c", 0.25, 0.25, 0.2403], ["O", "2a", 0.75, 0.25, 0]], "starting_structure": "a measured one from the Crystallography Open Database"}, "defect_in_r²SCAN+rVV10": {"supercell_vectors_Å": [[7.589, -3.795, 4.767], [3.795, 7.589, -4.767], [-3.795, 7.589, 4.767]], "the_16_nearest_atoms_from_the_guest_by_charge_Å": {"0, not settled": [["O", 1.95, -0.01, -1.27], ["O", -1.98, 0.0, -1.22], ["O", 0.0, 1.96, -1.26], ["O", -0.03, -1.97, -1.25], ["Sn", 1.81, 1.82, 2.37], ["Sn", 1.83, -1.84, 2.39], ["Sn", 1.85, 1.86, -2.38], ["Sn", 1.83, -1.88, -2.38], ["Sn", -1.88, 1.86, -2.37], ["Sn", -1.91, -1.87, -2.33], ["Sn", -1.88, -1.85, 2.4], ["Sn", -1.9, 1.85, 2.4], ["Sn", 3.77, -0.01, -0.11], ["Sn", 0.0, 3.79, -0.12], ["Sn", -0.02, -3.8, -0.1], ["Sn", -3.83, 0.03, -0.1]]}}}, "notes": {"on all the methods": ["Charges from +2 to −2 were calculated, in a supercell of 48 atoms whose images lie 9.7 Å apart. There, at one mean-value k-point, away from Γ, VASP relaxed 22 defect structures with PBEsol, and then, with r²SCAN+rVV10, the best at each charge that the defect held. A relaxation stops, often at its first step in the second functional, once it is predicted to gain under 4 meV more in the first or 8 meV in the second (16 after its first step), and that gain is counted. One that runs out of steps may have up to 50 meV left. The size correction (after Kumagai and Oba) uses a static permittivity of 13 to 22 by axis. That permittivity may not be converged. Of the structures in PBEsol, 8 began from random distortions, at charges of 0 and −1. Where PBEsol left other forms near the best there, the lowest few were relaxed in r²SCAN+rVV10 too. Last, one in PBEsol began from the best structure of a nearby charge. That stage found no clearly lower state that is counted.", "An electron that might trap itself beside it wasn't sought.", "Only the nearest neighbours are listed, so longer bonds may be left out.", "Every value leaves out spin–orbit coupling.", "The host was relaxed with its symmetry kept. On a coarser k-mesh that both codes took, VASP's gap with the supercell's PAW files differs from our DFT code's in HSE06 by +0.017 eV (+6.2%), and in DD-RSH-CAM by +0.030 eV (+8.4%).", "DD-RSH-CAM's share of exact exchange comes from the electronic permittivity in r²SCAN, and wasn't made self-consistent. Fitted to the screening in the random-phase approximation on r²SCAN's bands, its inverse range is 1.30 Å⁻¹.", "The search can still miss a lower structure. In 91 settled defects of a random sample, twelve further random starting structures at each charge that they held lowered the least energy at some Fermi level by over 0.1 eV in 11, in r²SCAN's first supercell. The median of those falls was 0.4 eV (17% of the gap), and the largest 1.9 eV. Counting unstable charges too, 27 of 424 states fell by over 0.1 eV. This record's values include no such further random structures.", "To scale any error here, 0.1 eV is 37% of this crystal's gap in HSE06. The tests and other runs of ours that the methods' notes cite mostly used earlier builds of the programs."], "on r²SCAN+rVV10": ["Aligned by the mean electrostatic potential, HSE06's valence-band top lies 0.16 eV below r²SCAN+rVV10's, and its conduction-band bottom 0.08 eV above r²SCAN+rVV10's, whose gap is 0.03 eV with the supercell's settings. Since its bands meet or nearly do, r²SCAN+rVV10's edges needn't be the same states as HSE06's, so whatever rests on them is rough. Unless it is said below, a deep level stays put while those edges move, so its depth changes by that edge's shift.", "With r²SCAN+rVV10, VASP also relaxed the states that are stable or nearly so in a larger supercell, of 100 atoms whose images lie 12.3 Å apart, and corrected them likewise. That changed their energies by +0.09 eV at 0 and +0.04 eV at −1. In that cell they and the perfect crystal were last relaxed with four k-points in place of one, which by itself changed their energies by up to 0.06 eV. The results include those changes, while the structures are the first cell's. Any other charge takes the change of the nearest one that was repeated. Counting from the valence-band top, the first cell alone gave no level in the gap.", "The defect is neutral at every Fermi level, with no level in the gap. No negative state was found to be stable in the gap (though the crossing (0/−1) lies only 0.18 eV inside the conduction band). It isn't clear whether one of its orbitals shifts with a band edge from r²SCAN to HSE06, which leaves its formation energy unsettled.", "At a charge of 0, it has 4 O at 2.33 Å, where Sn had 4 O at 2.22 Å.", "These energies put the crystal 40 meV per atom above its competing phases of other formulas, so it is taken as level with them, which narrows the chemical potentials' range or fixes them.", "These numbers aren't settled, and are only for information. The charges that came out stable are 0. With the Fermi level at the valence-band top, the formation energy came out at 0.54 eV at a charge of 0. In mid-gap the formation energy came out at 0.54 eV.", "With the Fermi level at the valence-band top, the formation energy is 5.86 eV at a charge of +2. By these runs that charge is never stable, and in a larger cell the defect may not keep it.", "O₂ is taken as no richer than at 1000 K and 1 bar, and all else is at 0 K.", "The chemical potentials rest on energies at 0 K in r²SCAN+rVV10, by our DFT code, of the elements, the host and any competing phases, each relaxed within its symmetry and searched for lower magnetic states in small cells. Those phases were picked from lists of known and predicted crystals by earlier calculations and learned potentials' estimates, so one may have been missed. Unmeasured cells that seem to be only the host with a little of the guest weren't counted."], "on HSE06": ["Our DFT code then relaxed the perfect cell and four of the defect's structures in HSE06, on the same lattice but without dispersion forces. The perfect cell's atoms moved by up to 0.02 Å, which gained 0.05 eV, and the defect's structures were given the same moves beforehand. The valence-band top and the gap of 0.33 eV are HSE06's by our DFT code for the crystal's own cell, whose atoms were relaxed likewise, but on a k-mesh and with its symmetry kept. That widened the gap by 0.06 eV.", "At each structure's end our DFT code searched for a lower electronic state, with the net spin free. The atoms were held in that search, so it can miss a state that is lower only once they have moved. For the states that count it found none more than 0.03 eV lower.", "With r²SCAN+rVV10, VASP also relaxed the states that are stable or nearly so in a larger supercell, of 100 atoms whose images lie 12.3 Å apart, and corrected them likewise. That changed their energies by +0.09 eV at 0 and +0.04 eV at −1. In that cell they and the perfect crystal were last relaxed with four k-points in place of one, which by itself changed their energies by up to 0.06 eV. HSE06 wasn't run in that cell, and its energies at those charges are given the same changes. Any other charge takes the change of the nearest one that was repeated.", "The defect is neutral at every Fermi level, with no level found in the gap. No positive state was found to be stable in the gap. No negative state was found to be stable in the gap (though the crossing (0/−1) lies only 0.15 eV inside the conduction band).", "Counting from the valence-band top, the study from r²SCAN+rVV10's energies, in HSE06's gap of 0.27 eV on r²SCAN's structure, has no level in the gap.", "At a charge of 0, it has 4 O at 2.32 Å, where Sn had 4 O at 2.21 Å.", "The defect's own relaxation in HSE06 gained 0.48 eV at +2, 0.01 eV at 0, 0.01 eV at −1 and 0.02 eV at −2."], "on DD-RSH-CAM": ["Our DFT code then relaxed the perfect cell and four of the defect's structures in DD-RSH-CAM, on the same lattice but without dispersion forces. The perfect cell's atoms moved by up to 0.03 Å, which gained 0.26 eV, and the defect's structures were given the same moves beforehand. The valence-band top and the gap of 0.56 eV are DD-RSH-CAM's by our DFT code for the crystal's own cell, whose atoms were relaxed likewise, but on a k-mesh and with its symmetry kept. That widened the gap by 0.20 eV. DD-RSH-CAM's share of exact exchange falls from 100% at short range to 13% at long range, which is the inverse of the crystal's electronic permittivity, and is half way between at 0.4 Å.", "At each structure's end our DFT code searched for a lower electronic state, with the net spin free. The atoms were held in that search, so it can miss a state that is lower only once they have moved. For the states that count it found none more than 0.03 eV lower.", "With r²SCAN+rVV10, VASP also relaxed the states that are stable or nearly so in a larger supercell, of 100 atoms whose images lie 12.3 Å apart, and corrected them likewise. That changed their energies by +0.09 eV at 0 and +0.04 eV at −1. In that cell they and the perfect crystal were last relaxed with four k-points in place of one, which by itself changed their energies by up to 0.06 eV. DD-RSH-CAM wasn't run in that cell, and its energies at those charges are given the same changes. Any other charge takes the change of the nearest one that was repeated.", "The defect is neutral at every Fermi level, with no level found in the gap. No positive state was found to be stable in the gap. No negative state was found to be stable in the gap (though the crossing (0/−1) lies only 0.06 eV inside the conduction band).", "Counting from the valence-band top, the study from r²SCAN+rVV10's energies, in HSE06's gap of 0.3 eV, has no level in the gap.", "At a charge of 0, it has 4 O at 2.31 Å, where Sn had 4 O at 2.20 Å.", "The defect's own relaxation in DD-RSH-CAM gained 0.61 eV at +2, 0.01 eV at 0, 0.01 eV at −1 and 0.03 eV at −2.", "In our tests on oxides of Zn, Cd or main-group metals, DD-RSH-CAM's gap was usually wider than the measured one, in nine of them by 0.7 eV on average. So this gap may be too wide, and levels may lie nearer one edge or both than is given."]}, "run_times": ["HSE06 single point, with a search for lower states, in our DFT code (48 atoms): 163 s on 8 vCPUs (AMD EPYC).", "HSE06 relaxation, with a search for lower states, in our DFT code, 6 runs (48 atoms): 127 to 740 s each on 8 vCPUs (AMD EPYC, Intel Xeon).", "HSE06 band edges of the host in our DFT code (4 atoms): 5 s on 16 vCPUs (AMD EPYC).", "HSE06 relaxation of the host's own cell in our DFT code (4 atoms): 30 s on 8 vCPUs (Intel Xeon).", "HSE06 band edges of the host in our DFT code (4 atoms): 15 s on 8 vCPUs (AMD EPYC).", "DD-RSH-CAM single point, with a search for lower states, in our DFT code (48 atoms): 249 s on 8 vCPUs (AMD EPYC).", "DD-RSH-CAM relaxation, with a search for lower states, in our DFT code, 6 runs (48 atoms): 233 to 1,239 s each on 8 vCPUs (AMD EPYC, Intel Xeon).", "DD-RSH-CAM band edges of the host in our DFT code (4 atoms): 12 s on 16 vCPUs (AMD EPYC).", "DD-RSH-CAM relaxation of the host's own cell in our DFT code (4 atoms): 20 s on 8 vCPUs (AMD EPYC).", "DD-RSH-CAM band edges of the host in our DFT code (4 atoms): 45 s on 8 vCPUs (Intel Xeon).", "HSE06 single point of a reference in our DFT code, 2 runs (2 atoms): 22 to 36 s each on 8 vCPUs (AMD EPYC).", "r²SCAN+rVV10 single point, with a search for lower states, in our DFT code, 2 runs (48 atoms): 29 to 74 s each on 8 vCPUs (AMD EPYC, Intel Xeon).", "r²SCAN+rVV10 single point of a reference in our DFT code, 2 runs (2 atoms): 4 to 13 s each on 8 vCPUs (Intel Xeon)."]}